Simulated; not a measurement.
{"formula": "Ca3InAl", "space_group": "Cmcm", "property": "optical response and colour of a metal", "method": {"name": "r²SCAN", "program": "dft", "known_error": "In our tests on 21 metals, its reflectance near 633 nm missed the measured one by 4 percentage points in the median, but by 19 to 28 in copper, TiN and AuAl₂, and in an earlier test by 38 in VN."}, "notes": ["The spectrum is that of independent particles, without local fields or spin–orbit coupling. The free electrons' damping isn't calculated, but taken as 0.1 eV. The transitions between bands are smeared by 0.1 eV, and their lifetimes, which would smooth peaks and dips, are left out.", "A reflectance is a flat surface's at normal incidence, and the colour is that of its mirror reflection in daylight. They and ε are means over polarisations. The film is free-standing and has that mean ε, and the sunlight is AM1.5G. The sphere is far smaller than the wavelength, and a value for a range is a mean over photon energy.", "The lowest plasmon is taken as the first energy at which ε₁ rises through zero with an ε₂ under 2, or under 5 if that zero is sharp. The strongest peak of energy loss can lie far higher. Over 8 eV ε₁ often grazes zero, so the plasmon can be many eV wide, and another zero could have counted. Its energy hasn't been tested against measurement."], "structure": {"cell": {"a": 5.316, "b": 21.379, "c": 5.303}, "sites": [["Ca", "4c", 0, 0.0718, 0.25], ["Ca", "4c", 0, 0.2499, 0.25], ["Ca", "4c", 0, 0.4279, 0.25], ["In", "4c", 0, 0.6593, 0.25], ["Al", "4c", 0, 0.8412, 0.25]], "relaxed_in": "r²SCAN", "starting_structure": "a calculated one from the Alexandria database"}, "values": {"unscreened_plasma_energy_of_free_electrons_eV": 4.59, "polarisation_of_plasmon_and_onset": "none, as they are those of the mean ε", "lowest_plasmon_eV": 10.7, "interband_onset_eV": null, "reflectance_percent": {"450 nm": 51, "550 nm": 58, "633 nm": 65, "650 nm": 65}, "permittivity_at_633_nm": {"ε1": -8.8, "ε2": 11}, "interband_ε2": {"0.5 eV": 34, "0.75 eV": 31, "1 eV": 24, "1.25 eV": 22, "1.5 eV": 15, "2 eV": 9.7, "3 eV": 6.4, "5 eV": 3.4}, "plasmonic_quality_−ε1/ε2_at_633_nm": 0.84, "colour_CIELAB": {"L*": 81, "a*": 4, "b*": 7, "C*": 8}, "sunlight_absorbed_by_an_opaque_piece_percent": 35, "daylight_through_a_10_nm_film_percent": 42, "width_of_hyperbolic_range_eV": 0.0, "absorption_of_a_small_sphere_in_water_um2_per_um3": {"400 to 700 nm": 32, "700 to 1350 nm": 6.3}, "mean_interband_ε2_from_800_to_2500_nm": 25}, "ground_state": {"method": "r²SCAN", "program": "dft", "energy_above_hull_meV_per_atom": 89, "magnetic_order": "none"}, "notes_on_the_results": {"notes": ["With the transitions between bands, the lowest plasmon lies at 10.70 eV, where the mean ε₁ rises through zero and ε₂, with the free electrons' part, is 0.24.", "The mean ε₂ of the transitions between bands is already over 1 at 0.3 eV, the lowest energy that is looked at, so no onset is given. A clear window, in which it stays under 1 just above the plasmon, is looked for only where the plasmon lies under 5 eV.", "At 633 nm, depending on the polarisation, it reflects 63% along a, 71% along b and 62% along c, a contrast of 8 points by the unrounded values.", "The absorption of a small sphere of it in water has no strong, clear peak between 0.5 and 5 eV, but rises to 136 μm² per μm³ by 5 eV. The sphere's plasmon needs ε₁ near −3.5 and a small ε₂."]}, "run_times": {"this_property": ["r²SCAN single point with independent-particle optics (10 atoms, 196 k-points, 160 bands, k·p interpolation between the k-points): 3.2 min on 4 vCPUs (AMD EPYC)."]}}